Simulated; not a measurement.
{"formula": "Li3ScNp2Se6", "space_group": "C2/m", "property": "Mössbauer parameters", "of": {"nucleus": "237Np"}, "method": {"name": "r²SCAN", "program": "dft", "known_error": "In our tests its isomer shifts missed 6 measured ones by 6 mm/s on average, of a range of 92."}, "notes": ["The parameters are for atoms at rest. They are calculated with harder PAW data than usual. Velocities are for the γ ray of 59.54 keV. The coupling is eQVzz, for the ground level's tabulated quadrupole moment Q of +3886 mb (Stone, IAEA, INDC(NDS)-0833, 2021).", "The isomer shift is against NpAl₂, from the density at the nucleus by a straight line that is fitted to the measured shifts of 6 sites. So few sites, of which only one is in a metal, make the known error itself unsure. The one of Np(VI) was missed by 16 mm/s when it was left out of the fit. We haven't compared this nucleus's calculated couplings with measured ones.", "Spin–orbit coupling is left out, which can move the gradients at and beside Np. In our tests it moved some heavy elements' by next to nothing, and Bi's in Bi₂Se₃ by over half.", "The gradients are those of the magnetic state, whose order, uneven filling of the orbitals or slight distortion can give a site a gradient or an asymmetry that the structure's symmetry forbids.", "The remaining notes are on the crystal's structure and ground state.", "A partly filled 5f shell has several states in r²SCAN, and a calculation can end in one that is up to 0.1 eV per atom above the lowest, with another gap and another ranking of the magnetic orders.", "The ground state's moments on neptunium are the spins alone, without the orbital moments that spin–orbit coupling brings. The real moments on neptunium, and their order, may be quite different, or they may vanish.", "r²SCAN puts the filled 5f levels of neptunium too high and the empty ones too low, so the real gap may be much wider than r²SCAN's.", "The ground state's two gaps alone don't show whether spin–orbit coupling has inverted the bands.", "With spin–orbit coupling a gap in r²SCAN is usually too narrow, unless the bands are inverted, so it needn't be nearer the real one than the gap without.", "r²SCAN can choose the wrong magnetic order, or give one to a crystal that really has none."], "caution": "The crystal's structure or ground state is in some doubt; see the notes after the results.", "values": {"sites": {"Np": {"isomer_shift_mm_per_s": 22, "quadrupole_coupling_mm_per_s": null}}}, "structure": {"cell": {"a": 7.066, "b": 12.299, "c": 6.875, "beta": 109.73}, "sites": [["Li", "2a", 0, 0, 0], ["Li", "4g", 0, 0.343, 0], ["Sc", "2d", 0, 0.5, 0.5], ["Np", "4h", 0, 0.1668, 0.5], ["Se", "4i", 0.2664, 0, 0.7484], ["Se", "8j", 0.2398, 0.3431, 0.7522]], "relaxed_in": "r²SCAN", "starting_structure": "a calculated one from the Alexandria database"}, "ground_state": {"method": "r²SCAN", "program": "dft", "energy_above_hull_meV_per_atom": 20, "magnetic_order": "ferromagnetic", "kind_of_order_is_decided_in_this_method": false}, "notes_on_the_results": {"notes": ["At Np the calculation gives a quadrupole coupling eQVzz of +14.58 mm/s, from Vzz = +7.45 at 53° to its shortest bond (to Se) and η = 0.32, with Vzz in 10²¹ V/m².", "No quadrupole coupling is given as a value, since the f shell may be partly filled, and this calculation can't be relied on for which of its orbitals are filled.", "No hyperfine field is given, since at Np it usually comes mostly from the 5f electrons' orbital moment, which needs spin–orbit coupling.", "The remaining notes are on the crystal's structure and ground state.", "The magnetic order is undecided, since the lowest states are too close to rank with confidence.", "The gap depends on the order: in r²SCAN and on the same k-points, another state, with opposed spins and no net moment, has a gap that is 0.22 eV wider."]}, "run_times": {"this_property": ["r²SCAN single point with electric field gradients (12 atoms, 160 k-points, spin-polarised, 800 eV cutoff): 41 min on 16 vCPUs (Intel Xeon)."]}}